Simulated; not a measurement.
{"formula": "Ge4Se3S", "space_group": "P-1", "property": "a dopant's or impurity's charge states, levels and formation energy", "of": {"defect": "H on S's site"}, "series": ["Guests on S's site in Ge4Se3S (P-1)", "H on S's site in different crystals"], "results": {"r²SCAN+rVV10": {"method": {"name": "r²SCAN+rVV10 supercell at one k-point, searched from several starting structures in PBEsol, corrected for its size, and set against HSE06's band edges, with the energies of the states that are stable or nearly so from a larger supercell of 144 atoms at four k-points", "program": "VASP 6.6.1 for the supercells and the alignment of the band edges, and our DFT code for the host's permittivities, gap in HSE06 and competing phases, with our own scripts for the search, the relaxations and the size correction", "known_error": "As it's run here, 16 levels of single donors were 0.12 eV from measured ones on average, or 39% of their mean depth. It gave no value for 4 more, which may be the harder ones. The tests of the method as it's run here weren't blind: the calculation, and our rules for which values count, were refined after results on those cases had been seen, though nothing was fitted to them. With earlier builds and no larger supercell, a blind test missed our pass mark on 20 donors, whose depths were 0.15 eV from measured ones on average (75% of the mean depth). Formation energies were checked only for 8 interstitial 3d metals in Si, and were 0.43 eV (16%) from measured ones on average, and mostly too low.", "formation_energies": "They are VASP's, all raised by 0.04 eV, which is our DFT code's difference from it on single points at a charge of +1, each with its own elements. That is because VASP's PAW files here are lighter."}, "values": {"host_band_gap_in_HSE06_eV": 1.46, "stable_charges": [1, -1], "further_charges_may_be_stable": true, "transition_levels": [{"charges": "+1/-1", "above_valence_band_eV": 0.74, "below_conduction_band_eV": 0.71}], "formation_energy_with_fermi_level_at_valence_band_top_eV": {"+1": 1.87, "0": 2.7, "-1": 3.35}, "formation_energy_with_fermi_level_in_mid_gap_eV": 2.59, "growth_for_these_energies": {"favours_the_defect": "most", "chemical_potentials_from_elements_at_0_K_eV": {"H": -0.71, "S": -0.6}, "in_equilibrium_with": ["the phases into which the crystal would decompose, in its place", "elemental Ge", "H₂ gas at 1000 K and 1 bar", "solid GeS₂ from the Materials Project"]}}, "bader_charges": {"method": "Bader's partition of r²SCAN+rVV10's density in our DFT code, on VASP's structures and spins, in units of e. They are usually much smaller than formal charges.", "by_the_cell's_charge": {"+1": {"guest": -0.37, "atom_that_it_replaces": -0.86, "nearest_neighbours": [{"element": "Ge", "count": 2, "mean_charge": 0.71, "in_the_perfect_crystal": 0.74}]}, "−1": {"guest": -0.38, "atom_that_it_replaces": -0.86, "nearest_neighbours": [{"element": "Ge", "count": 1, "mean_charge": 0.67, "in_the_perfect_crystal": 0.74}]}}}, "second_code": {"method": "Our DFT code repeated the stable states in r²SCAN+rVV10 as single points on VASP's structures and spins, with its own PAW files and its own energies of the elements. It then searched each for a lower electronic state, with the spin free and the atoms held. The structures, the band edges, any change in a larger supercell and any hydrogen-like estimate are taken from the first calculation, so those aren't checked.", "levels_above_valence_band": {"(+1/−1)": {"VASP_eV": 0.74, "dft_eV": 0.75, "difference_as_percent_of_the_gap": 0.6}}, "formation_energy_from_the_elements_in_mid_gap": {"VASP_eV": 2.44, "dft_eV": 2.48, "difference_as_percent": 1.8}, "search_by_charge": {"+1": "It found no state more than 0.05 eV lower.", "−1": "It found no state more than 0.05 eV lower."}}, "g0w0": {"method": "Our DFT code ran G₀W₀ from r²SCAN, without spin–orbit coupling, on the host's own cell, with a k-mesh of 3×3×2, and on the defect's closed shells, with the supercell's 64 sites and one k-point. A closed shell's quasiparticle gives the level with the atoms held, and our own code corrects that for the cell's size, taking its charge as a point. VASP's energy of the relaxation that follows is added where an electron leaves, and subtracted where one arrives. A level that takes several electrons at once is the mean of its steps. These levels weren't converged in the cell's size or checked against measurements, and a d or f level can depend strongly on the functional from which G₀W₀ starts.", "host's_gap_eV": 1.6, "levels": {"(+1/−1)": {"r²SCAN+rVV10's_level_as_percent_of_HSE06's_gap": 51, "G₀W₀'s_level_above_its_valence_band_eV": 0.9, "as_percent_of_its_gap": 56, "steps": [{"from_charge": 1, "to_charge": 0, "G₀W₀'s_level_with_the_atoms_held_eV": 1.45, "r²SCAN+rVV10's_relaxation_energy_eV": 0.4, "change_in_a_larger_supercell_eV": -0.03}, {"from_charge": -1, "to_charge": 0, "G₀W₀'s_level_with_the_atoms_held_eV": 0.5, "r²SCAN+rVV10's_relaxation_energy_eV": 0.25, "change_in_a_larger_supercell_eV": 0.03}]}}}}, "HSE06": {"method": {"name": "HSE06 supercell at one k-point, with the atoms relaxed from where r²SCAN+rVV10 left them after a search in PBEsol, and corrected for its size, with r²SCAN+rVV10's changes of energy in a larger supercell of 144 atoms at four k-points", "program": "Our DFT code, after the semilocal runs in VASP 6.6.1, with our own scripts for the search, the relaxations and the size correction", "known_error": "As it's run here, 19 levels of single donors were 0.10 eV from measured ones on average, or 32% of their mean depth. It gave no value for 1 more, which may be the harder ones. The tests of the method as it's run here weren't blind: the calculation, and our rules for which values count, were refined after results on those cases had been seen, though nothing was fitted to them. With an earlier build of VASP, no larger supercell and the atoms held, a blind test missed our pass mark on 20 donors, whose depths were 0.13 eV from measured ones on average (59% of the mean depth)."}, "values": {"host_band_gap_eV": 1.46, "stable_charges": [1, -1], "transition_levels": [{"charges": "+1/-1", "above_valence_band_eV": 0.82, "below_conduction_band_eV": 0.65}]}}, "DD-RSH-CAM": {"method": {"name": "DD-RSH-CAM supercell at one k-point, with the atoms relaxed from where r²SCAN+rVV10 left them after a search in PBEsol, and corrected for its size, with r²SCAN+rVV10's changes of energy in a larger supercell of 144 atoms at four k-points", "program": "Our DFT code, after the semilocal runs in VASP 6.6.1, with our own scripts for the search, the relaxations and the size correction", "known_error": "As it's run here, 20 levels of single donors were 0.15 eV from measured ones on average, or 50% of their mean depth, and mostly too deep. The tests of the method as it's run here weren't blind: the calculation, and our rules for which values count, were refined after results on those cases had been seen, though nothing was fitted to them. With an earlier build of VASP, no larger supercell and the atoms held, a blind test missed our pass mark on 17 donors, whose depths were 0.19 eV from measured ones on average (79% of the mean depth)."}, "values": {"host_band_gap_eV": 1.41, "stable_charges": [1, -1], "transition_levels": [{"charges": "+1/-1", "above_valence_band_eV": 0.81, "below_conduction_band_eV": 0.6}]}}}, "formation_energy_from_the_elements_in_mid_gap": {"about": "The guest comes from its element at 0 K, and any atom that it replaces returns to its own, so no compound limits their chemical potentials. The Fermi level is in the middle of HSE06's gap, and each method has its own lowest charge there. The elements have r²SCAN's structures and magnetic orders in each method, but for weak moments and moves worth under 0.05 eV, and any change that r²SCAN found in a larger supercell is added in each. Unless it's noted otherwise, the r²SCAN and rev-vdW-DF2 values are VASP's, shifted by our DFT code's difference from it on single points in r²SCAN. The HSE06 value comes from the same code and supercells as its levels, with no dispersion forces. The rev-vdW-DF2 value comes from single points in VASP on r²SCAN's structures and spins, at each charge within 0.5 eV of the lowest in r²SCAN. HSE06's and rev-vdW-DF2's formation energies haven't been checked against measurements.", "r²SCAN+rVV10": {"program": "VASP, shifted towards our DFT code", "charge": 1, "energy_eV": 2.48}, "HSE06": {"program": "our DFT code", "charge": 1, "energy_eV": 2.26, "by_charge_with_fermi_level_at_valence_band_top_eV": {"+1": 1.53, "−1": 3.17}}, "rev-vdW-DF2": {"program": "VASP, shifted towards our DFT code", "charge": 1, "energy_eV": 2.34}, "agreement": {"on_the_sign": "they agree", "spread_eV": 0.22, "spread_as_percent_of_the_mean_size": 9}}, "explaining_quantities": {"about": "These are for the first supercell, and the charges that came out stable, except those whose energy is only an estimate. Each functional relaxes from the last one's structure, and stops once it's predicted to gain under 8 meV more (16 in r²SCAN, after its first step), so distances may be a few hundredths of an Å off its own minimum, or still the last one's. One k-point can split bonds that should be equal, by as much as 6% for a soft centre in a narrow gap, and so a splitting of that size doesn't show a real distortion. A guest's move off its site may be false too. Orbitals are Kohn–Sham ones at the supercell's one k-point, which misses the band edges, and count from that functional's own valence-band top with no correction for the cell's charge, so they aren't transition levels. The nearest atoms needn't all be bonded.", "host_band_edges_on_r²SCAN+rVV10's_structure_with_the_mean_potentials_aligned": {"r²SCAN+rVV10": {"valence_band_top_eV": 0.0, "conduction_band_bottom_eV": 1.1}, "HSE06": {"conduction_band_bottom_eV": 1.3}}, "host_static_permittivity_in_r²SCAN_principal_values": [17.0, 17.6, 21.9], "r²SCAN+rVV10": {"moments_and_shares": "within VASP's atomic spheres", "nearest_atoms_of_the_replaced_atom_Å": {"Ge": [2.44, 2.44, 2.45]}, "by_charge": {"+1": {"nearest_atoms_Å": {"Ge": [1.8, 1.87], "Se": [2.99]}, "guest_off_its_site_Å": 0.94, "largest_move_of_a_host_atom_Å": 0.69, "the_cell's_moment_μB": 0, "highest_filled_orbital": {"eV": -0.2, "percent_on_the_guest": 0}, "lowest_empty_orbital": {"eV": 1.14, "percent_on_the_guest": 0}}, "-1": {"nearest_atoms_Å": {"Ge": [1.63, 2.35, 2.76]}, "guest_off_its_site_Å": 1.06, "largest_move_of_a_host_atom_Å": 0.87, "the_cell's_moment_μB": 0, "highest_filled_orbital": {"eV": 0.21, "percent_on_the_guest": 0}, "lowest_empty_orbital": {"eV": 1.28, "percent_on_the_guest": 0}}}}, "HSE06": {"moments_and_shares": "Hirshfeld's and Voronoi's, in our DFT code", "nearest_atoms_of_the_replaced_atom_Å": {"Ge": [2.43, 2.43, 2.43]}, "by_charge": {"+1": {"nearest_atoms_Å": {"Ge": [1.79, 1.87], "Se": [2.99]}, "guest_off_its_site_Å": 0.94, "largest_move_of_a_host_atom_Å": 0.69, "the_cell's_moment_μB": 0, "highest_filled_orbital": {"eV": -0.2, "percent_on_the_guest": 0}, "lowest_empty_orbital": {"eV": 1.52, "percent_on_the_guest": 2}}, "-1": {"nearest_atoms_Å": {"Ge": [1.6, 2.39, 2.74]}, "guest_off_its_site_Å": 1.06, "largest_move_of_a_host_atom_Å": 0.87, "the_cell's_moment_μB": 0, "highest_filled_orbital": {"eV": 0.25, "percent_on_the_guest": 2}, "lowest_empty_orbital": {"eV": 1.66, "percent_on_the_guest": 0}}}}, "DD-RSH-CAM": {"moments_and_shares": "Hirshfeld's and Voronoi's, in our DFT code", "nearest_atoms_of_the_replaced_atom_Å": {"Ge": [2.43, 2.44, 2.44]}, "by_charge": {"+1": {"nearest_atoms_Å": {"Ge": [1.8, 1.88], "Se": [2.98]}, "guest_off_its_site_Å": 0.94, "largest_move_of_a_host_atom_Å": 0.68, "the_cell's_moment_μB": 0, "highest_filled_orbital": {"eV": -0.18, "percent_on_the_guest": 0}, "lowest_empty_orbital": {"eV": 1.48, "percent_on_the_guest": 2}}, "-1": {"nearest_atoms_Å": {"Ge": [1.6, 2.36, 2.74]}, "guest_off_its_site_Å": 1.05, "largest_move_of_a_host_atom_Å": 0.87, "the_cell's_moment_μB": 0, "highest_filled_orbital": {"eV": 0.24, "percent_on_the_guest": 2}, "lowest_empty_orbital": {"eV": 1.61, "percent_on_the_guest": 0}}}}}, "structure": {"host": {"relaxed_in": "r²SCAN+rVV10", "relaxed_by": "our DFT code", "cell": {"a": 5.879, "b": 5.879, "c": 11.485, "alpha": 101.76, "beta": 102.22, "gamma": 100.71}, "sites": [["Ge", "2i", 0.1277, 0.246, 0.1248], ["Ge", "2i", 0.2418, 0.616, 0.6208], ["Ge", "2i", 0.2437, 0.8702, 0.3798], ["Ge", "2i", 0.3627, 0.2547, 0.8678], ["Se", "2i", 0.2075, 0.697, 0.1512], ["Se", "2i", 0.2975, 0.8064, 0.8498], ["Se", "2i", 0.3033, 0.2989, 0.3545], ["S", "2i", 0.1889, 0.2112, 0.6502]], "starting_structure": "an ordered model of a disordered alloy, made by putting other elements into a structure from the Materials Project or the Crystallography Open Database and relaxing it with the learned potential PET-OMat"}, "defect_in_r²SCAN+rVV10": {"supercell_vectors_Å": [[-11.759, 0.017, -0.021], [3.539, -2.952, -10.849], [-3.71, -11.548, 0.007]], "the_16_nearest_atoms_from_the_guest_by_charge_Å": {"+1": [["Ge", -0.35, 1.57, -0.8], ["Ge", 0.26, -0.77, 1.68], ["Se", -0.84, 2.43, 1.53], ["Se", 2.76, -0.55, 1.41], ["Se", 2.07, 2.31, -0.71], ["Se", 0.17, -3.25, 1.25], ["Se", -3.16, -0.5, 1.42], ["Ge", 3.26, -1.0, -1.1], ["Ge", -3.43, -0.9, -1.12], ["Ge", 2.61, 1.98, 1.78], ["Se", 0.97, 0.81, -3.9], ["Ge", 0.7, -3.93, -1.22], ["Ge", 1.03, -1.73, -3.67], ["Ge", -3.34, 2.03, 1.8], ["Se", -2.88, -3.33, -0.81], ["Se", -3.74, 2.36, -0.73]], "-1": [["Ge", -1.6, -0.08, -0.31], ["Ge", 1.2, 2.02, 0.1], ["Ge", 1.48, 0.37, 2.3], ["Se", -1.45, -2.59, 0.03], ["Se", -1.98, 0.37, 2.2], ["S", 0.0, -1.25, -3.14], ["Se", 1.53, -2.28, 2.14], ["Ge", 2.0, -2.93, -0.26], ["Ge", -1.04, 2.11, -2.73], ["Ge", 2.39, -0.88, -2.84], ["Ge", -0.91, -2.79, 2.51], ["Se", 0.51, 3.28, 2.27], ["Se", -2.4, 3.24, 0.06], ["Se", 2.33, 1.68, -3.09], ["Ge", -1.98, 2.89, 2.56], ["Ge", 4.36, 0.08, -0.04]]}}}, "notes": {"on all the methods": ["Charges from +1 to −1 were calculated, in a supercell of 64 atoms whose images lie 11.8 Å apart. There, at one mean-value k-point, away from Γ, VASP relaxed 54 defect structures with PBEsol, and then, with r²SCAN+rVV10, the best at each charge that the defect held. A relaxation stops, often at its first step in the second functional, once it is predicted to gain under 4 meV more in the first or 8 meV in the second (16 after its first step), and that gain is counted. One that runs out of steps may have up to 50 meV left. The size correction (after Kumagai and Oba) uses a static permittivity of 17 to 22 by axis. Of the structures in PBEsol, 36 began from random distortions, at charges of +1, 0 and −1, and seven of these came to no usable end. Where PBEsol left other forms near the best there, the lowest few were relaxed in r²SCAN+rVV10 too. Last, five in PBEsol began from the best structure of a nearby charge. That stage found no clearly lower state that is counted. Since the first supercell's size can decide between close structures, two more of them, at a charge of −1, were relaxed in r²SCAN+rVV10 in a larger one too. No clearly lower state came of that.", "Only the nearest neighbours are listed, so longer bonds may be left out.", "Every value leaves out spin–orbit coupling, which in r²SCAN+rVV10 hardly changes the host's gap.", "The host was relaxed with its symmetry kept. On a coarser k-mesh that both codes took, VASP's gap with the supercell's PAW files differs from our DFT code's in HSE06 by −0.006 eV (−0.4%), and in DD-RSH-CAM by +0.026 eV (+1.8%).", "DD-RSH-CAM's share of exact exchange comes from the electronic permittivity in r²SCAN, and wasn't made self-consistent. Fitted to the screening in the random-phase approximation on r²SCAN's bands, its inverse range is 1.24 Å⁻¹.", "The search can still miss a lower structure. In 91 settled defects of a random sample, twelve further random starting structures at each charge that they held lowered the least energy at some Fermi level by over 0.1 eV in 11, in r²SCAN's first supercell. The median of those falls was 0.4 eV (17% of the gap), and the largest 1.9 eV. Counting unstable charges too, 27 of 424 states fell by over 0.1 eV. This record's values include no such further random structures.", "To scale any error here, 0.1 eV is 6.9% of this crystal's gap in HSE06. The tests and other runs of ours that the methods' notes cite mostly used earlier builds of the programs."], "on r²SCAN+rVV10": ["Aligned by the mean electrostatic potential, HSE06's valence-band top lies 0.16 eV below r²SCAN+rVV10's, and its conduction-band bottom 0.19 eV above r²SCAN+rVV10's, whose gap is 1.10 eV with the supercell's settings. Unless it is said below, a deep level stays put while those edges move, so its depth changes by that edge's shift.", "With r²SCAN+rVV10, VASP also relaxed the states that are stable or nearly so in a larger supercell, of 144 atoms whose images lie 15.6 Å apart, and corrected them likewise. That changed their energies by +0.02 eV at +1, −0.01 eV at 0 and +0.02 eV at −1. In that cell they and the perfect crystal were last relaxed with four k-points in place of one, which by itself changed their energies by up to 0.05 eV. The results include those changes, while the structures and the relaxation that follows a capture are the first cell's. Any other charge takes the change of the nearest one that was repeated. Counting from the valence-band top, the first cell alone gave (+1/−1) at 0.74 eV.", "The level (+1/−1) takes more than one electron at once, but there the charge 0 lies 0.09 eV higher, so near that a negative U isn't shown.", "At a charge of +1, it has 2 Ge at 1.80 to 1.87 Å, where S had 3 Ge at 2.44 Å (of which 1 Ge is now 3.72 Å away), and lies 0.9 Å off the site. At a charge of −1, it has 2 Ge at 1.63 to 2.35 Å, where S had 3 Ge at 2.44 Å (of which 1 Ge is now 2.76 Å away), and lies 1.1 Å off the site, and one Ge atom has moved 0.9 Å towards the defect's site.", "These energies put the crystal 31 meV per atom above its competing phases of other formulas, so it is taken as level with them, which narrows the chemical potentials' range or fixes them.", "At a charge of 0 the defect can capture an electron from the conduction-band bottom, which frees 0.81 eV. The atoms then move, by 7.7 amu^½ Å in mass-weighted distance, and give 0.30 eV to phonons, so the emission peaks at 0.50 eV. Of that relaxation, 0.05 eV is the correction for the cell's size, mostly for the ions' polarisation beyond it. The motion and its forces are only those within the cell. By the forces that set off that motion, the phonons' mean energy is 18 meV, and so the Huang–Rhys factor is 17. That makes the band 0.17 eV wide at half its height in the cold, and 0.30 eV at 300 K. The two states' parabolas cross 0.21 eV up, which is the classical barrier to capture without light. Any error in HSE06's gap passes into these energies. This capture is at the level (0/−1), 0.65 eV above the valence-band top and 0.81 eV below the conduction-band bottom. That isn't among the levels above, since the state at a charge of 0 misses being stable by 0.09 eV where it comes nearest. In that state, with one unpaired electron and 59% of the atoms' spin on two Ge, it has 2 Ge at 1.65 to 2.08 Å, where S had 3 Ge at 2.44 Å (of which 1 Ge is now 2.88 Å away), and lies 1.0 Å off the site. Stiff modes rule the phonons' mean energy, so the Huang–Rhys factor is a lower bound. In our tests of an earlier version of this method in GaN, emission peaks were 0.15 to 0.9 eV too low, or 4 to 26% of its gap.", "H₂ is taken as no richer than at 1000 K and 1 bar, and all else is at 0 K. ", "The chemical potentials rest on energies at 0 K in r²SCAN+rVV10, by our DFT code, of the elements, the host and any competing phases, each relaxed within its symmetry and searched for lower magnetic states in small cells. Those phases were picked from lists of known and predicted crystals by earlier calculations and learned potentials' estimates, so one may have been missed. Unmeasured cells that seem to be only the host with a little of the guest weren't counted."], "on HSE06": ["Our DFT code then relaxed the perfect cell and three of the defect's structures in HSE06, on the same lattice but without dispersion forces. The perfect cell's atoms moved by up to 0.02 Å, which gained 0.02 eV, and the defect's structures were given the same moves beforehand. The valence-band top and the gap of 1.47 eV are HSE06's by our DFT code for the crystal's own cell, whose atoms were relaxed likewise, but on a k-mesh and with its symmetry kept. That widened the gap by 0.01 eV.", "At each structure's end our DFT code searched for a lower electronic state, with the net spin free. The atoms were held in that search, so it can miss a state that is lower only once they have moved. For the states that count it found none more than 0.03 eV lower.", "With r²SCAN+rVV10, VASP also relaxed the states that are stable or nearly so in a larger supercell, of 144 atoms whose images lie 15.6 Å apart, and corrected them likewise. That changed their energies by +0.02 eV at +1, −0.01 eV at 0 and +0.02 eV at −1. In that cell they and the perfect crystal were last relaxed with four k-points in place of one, which by itself changed their energies by up to 0.05 eV. HSE06 wasn't run in that cell, and its energies at those charges are given the same changes. Any other charge takes the change of the nearest one that was repeated.", "As the Fermi level rises through the gap, the defect's charge goes from +1 to −1. (+1/−1) lies 0.82 eV above the valence-band top and 0.65 eV below the conduction-band bottom. It takes more than one electron at once (negative U), and there the charge 0 lies 0.15 eV higher.", "Counting from the valence-band top, the study from r²SCAN+rVV10's energies, in HSE06's gap of 1.46 eV on r²SCAN's structure, has (+1/−1) at 0.74 eV.", "At a charge of +1, it has 2 Ge at 1.79 to 1.87 Å, where S had 3 Ge at 2.43 Å (of which 1 Ge is now 3.73 Å away), and lies 0.9 Å off the site. At a charge of −1, it has 2 Ge at 1.60 to 2.39 Å, where S had 3 Ge at 2.43 Å (of which 1 Ge is now 2.74 Å away), and lies 1.1 Å off the site, and one Ge atom has moved 0.9 Å towards the defect's site.", "The defect's own relaxation in HSE06 gained 0.02 eV at +1, 0.02 eV at 0 and 0.03 eV at −1.", "The following capture's numbers are only for information, and aren't settled, since one of its two states isn't counted as stable. At a charge of 0 the defect can capture an electron from the conduction-band bottom, which frees 0.80 eV. The atoms then move, by 7.0 amu^½ Å in mass-weighted distance, and give 0.34 eV to phonons, so the emission peaks at 0.46 eV. Of that relaxation, 0.05 eV is the correction for the cell's size, mostly for the ions' polarisation beyond it. The motion and its forces are only those within the cell. By the forces that set off that motion, the phonons' mean energy is 31 meV, and so the Huang–Rhys factor is 11. That makes the band 0.24 eV wide at half its height in the cold, and 0.33 eV at 300 K. The two states' parabolas cross 0.15 eV up, which is the classical barrier to capture without light. Any error in HSE06's gap passes into these energies. This capture is at the level (0/−1), 0.67 eV above the valence-band top and 0.80 eV below the conduction-band bottom. That isn't among the levels above, since the state at a charge of 0 misses being stable by 0.15 eV where it comes nearest. In that state, with one unpaired electron and 59% of the atoms' spin on two Ge, it has 2 Ge at 1.66 to 2.12 Å, where S had 3 Ge at 2.43 Å (of which 1 Ge is now 2.86 Å away), and lies 1.0 Å off the site."], "on DD-RSH-CAM": ["Our DFT code then relaxed the perfect cell and three of the defect's structures in DD-RSH-CAM, on the same lattice but without dispersion forces. The perfect cell's atoms moved by up to 0.02 Å, which gained 0.01 eV, and the defect's structures were given the same moves beforehand. The valence-band top and the gap of 1.41 eV are DD-RSH-CAM's by our DFT code for the crystal's own cell, whose atoms were relaxed likewise, but on a k-mesh and with its symmetry kept. That hardly changed the gap. DD-RSH-CAM's share of exact exchange falls from 100% at short range to 8% at long range, which is the inverse of the crystal's electronic permittivity, and is half way between at 0.4 Å.", "At each structure's end our DFT code searched for a lower electronic state, with the net spin free. The atoms were held in that search, so it can miss a state that is lower only once they have moved. For the states that count it found none more than 0.03 eV lower.", "With r²SCAN+rVV10, VASP also relaxed the states that are stable or nearly so in a larger supercell, of 144 atoms whose images lie 15.6 Å apart, and corrected them likewise. That changed their energies by +0.02 eV at +1, −0.01 eV at 0 and +0.02 eV at −1. In that cell they and the perfect crystal were last relaxed with four k-points in place of one, which by itself changed their energies by up to 0.05 eV. DD-RSH-CAM wasn't run in that cell, and its energies at those charges are given the same changes. Any other charge takes the change of the nearest one that was repeated.", "As the Fermi level rises through the gap, the defect's charge goes from +1 to −1. (+1/−1) lies 0.81 eV above the valence-band top and 0.60 eV below the conduction-band bottom. It takes more than one electron at once (negative U), and there the charge 0 lies 0.16 eV higher.", "Counting from the valence-band top, the study from r²SCAN+rVV10's energies, in HSE06's gap of 1.5 eV, has (+1/−1) at 0.74 eV. That puts (+1/−1) 0.71 eV below HSE06's conduction-band bottom.", "At a charge of +1, it has 2 Ge at 1.80 to 1.88 Å, where S had 3 Ge at 2.43 Å (of which 1 Ge is now 3.72 Å away), and lies 0.9 Å off the site. At a charge of −1, it has 2 Ge at 1.60 to 2.36 Å, where S had 3 Ge at 2.43 Å (of which 1 Ge is now 2.74 Å away), and lies 1.1 Å off the site, and one Ge atom has moved 0.9 Å towards the defect's site.", "The defect's own relaxation in DD-RSH-CAM gained 0.02 eV at +1, 0.02 eV at 0 and 0.03 eV at −1.", "The following capture's numbers are only for information, and aren't settled, since one of its two states isn't counted as stable. At a charge of 0 the defect can capture an electron from the conduction-band bottom, which frees 0.76 eV. The atoms then move, by 7.1 amu^½ Å in mass-weighted distance, and give 0.31 eV to phonons, so the emission peaks at 0.45 eV. Of that relaxation, 0.05 eV is the correction for the cell's size, mostly for the ions' polarisation beyond it. The motion and its forces are only those within the cell. By the forces that set off that motion, the phonons' mean energy is 30 meV, and so the Huang–Rhys factor is 10. That makes the band 0.23 eV wide at half its height in the cold, and 0.31 eV at 300 K. The two states' parabolas cross 0.16 eV up, which is the classical barrier to capture without light. Any error in DD-RSH-CAM's gap passes into these energies. This capture is at the level (0/−1), 0.65 eV above the valence-band top and 0.76 eV below the conduction-band bottom. That isn't among the levels above, since the state at a charge of 0 misses being stable by 0.16 eV where it comes nearest. In that state, with one unpaired electron and 56% of the atoms' spin on two Ge, it has 2 Ge at 1.66 to 2.10 Å, where S had 3 Ge at 2.43 Å (of which 1 Ge is now 2.86 Å away), and lies 1.0 Å off the site."]}, "run_times": ["HSE06 single point, with a search for lower states, in our DFT code, 2 runs (64 atoms): 286 to 686 s each on 8 vCPUs (AMD EPYC, Intel Xeon).", "HSE06 relaxation, with a search for lower states, in our DFT code, 4 runs (64 atoms): 407 to 2,290 s each on 8 vCPUs (AMD EPYC, Intel Xeon).", "HSE06 band edges of the host in our DFT code, 2 runs (16 atoms): 36 to 104 s each on 16 vCPUs (AMD EPYC, Intel Xeon).", "HSE06 relaxation of the host's own cell in our DFT code (16 atoms): 236 s on 8 vCPUs (Intel Xeon).", "DD-RSH-CAM single point, with a search for lower states, in our DFT code, 2 runs (64 atoms): 755 to 1,952 s each on 8 vCPUs (Intel Xeon).", "DD-RSH-CAM relaxation, with a search for lower states, in our DFT code, 4 runs (64 atoms): 1,190 to 4,779 s each on 8 vCPUs (Intel Xeon).", "DD-RSH-CAM band edges of the host in our DFT code, 2 runs (16 atoms): 76 to 142 s each on 16 vCPUs (AMD EPYC, Intel Xeon).", "DD-RSH-CAM relaxation of the host's own cell in our DFT code (16 atoms): 495 s on 8 vCPUs (Intel Xeon).", "HSE06 single point of a reference in our DFT code, 2 runs (2 to 32 atoms): 5 to 83 s each on 8 vCPUs (AMD EPYC).", "r²SCAN+rVV10 single point, with a search for lower states, in our DFT code, 3 runs (64 atoms): 82 to 125 s each on 8 vCPUs (AMD EPYC, Intel Xeon).", "r²SCAN+rVV10 single point of a reference in our DFT code, 2 runs (2 to 32 atoms): 4 to 7 s each on 8 vCPUs (AMD EPYC).", "G₀W₀ of the host in our DFT code (16 atoms): 325 s on 16 vCPUs (Intel Xeon).", "G₀W₀ of a doped supercell in our DFT code, 2 runs (64 atoms): 190 to 200 s each on 16 vCPUs (Intel Xeon)."]}